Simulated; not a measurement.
{"step": "Al(N(CH3)2)* → Al* + N(CH3)2*", "face": "Mo(111)", "about": "Part of a network of reactions for the thermal atomic layer deposition of Mo on itself. The slab was cut from the crystal at rev-vdW-DF2's lattice (a = 3.149 Å), and is 9.7 Å thick, with its lowest 50% of atoms held. In rev-vdW-DF2 its surface energy is 8% above that of the lowest face that was tried, (110). In rev-vdW-DF2's tests of this slab with Cl, CO and an adatom, a finer k-mesh than the energies' moved an energy of adsorption by up to 0.03 eV (1.5%), a wider cell (where the site was the same) by 0.010 eV (0.6%), and more held layers by 0.06 eV (3.7%), where the percentages are of those energies' mean size.", "method": "Plane-wave PAW DFT in our DFT code. rev-vdW-DF2 made the structures and vibrations, from starts that learned potentials proposed, and r²SCAN+rVV10, optB88-vdW and RPBE are single points on those structures. optB88-vdW is close kin to rev-vdW-DF2, so their agreement shows little, and RPBE has no dispersion, so it binds large fragments too weakly. A star marks what is adsorbed. Each fragment is alone in its cell on a clean face, where a film that grows is crowded and rough. Energies are electronic, with no zero-point energy unless they say so. The slab is Mo84, with its lowest 42 atoms held, in a cell of 1.20 nm² by 27.5 Å, with a dipole correction. Its k-mesh is 2×2 shifted for structures and 3×3 shifted for energies, which are extrapolated from a Gaussian smearing of 0.2 eV. Each energy had a search for lower electronic states. rev-vdW-DF2's also tested for a magnet, and the other methods have spin only where it found one. Wavenumbers are with the slab held still, so by the reduced mass the stretch of a bond to one of its atoms is too low, by up to about half where that atom is much the lighter. Reactants and products are each at their lowest found, and apart, from runs that aren't among those timed here. Atoms count as bonded within 1.22 times the sum of their covalent radii plus 0.1 Å, and hollows of different stacking aren't told apart.", "search": "The learned potential PET-MAD began 18 scans and 40 guesses with the bonds half made, and refined the lowest, which it also tried at 24 other places. Another learned potential climbed from 32 copies of the lowest tops. DFT tried 1 of the lowest paths, and a lower one may exist. Moves between sites and conformers are taken to be faster than the step. One calculator jumped between all these structures, which is the likely cause of any warning on its trajectory's energy.", "known_errors": ["Against 15 barriers of small molecules on Ru, Rh, Ir and NiAl, derived from measurements (three are those of functionals that match molecular beams, one of them RPBE), the mean absolute error was 0.41 eV (46% of the mean size) in rev-vdW-DF2, 0.50 (55%) in r²SCAN+rVV10, 0.35 (39%) in optB88-vdW and 0.16 (18%) in RPBE. On average rev-vdW-DF2 put the 7 from the gas 0.56 eV (77%) too low, the 5 splittings on the surface 0.29 eV (31%) too low and the 3 recombinations 0.28 eV (22%) too high. In rev-vdW-DF2, 29 differences between them of over 0.2 eV (0.87 on average) were 58% off, and 86% had the right sign. So rev-vdW-DF2 missed our pass mark (0.2 eV and 25%, with differences under 50% off and 85% right in sign). RPBE met it. Trends between faces are barely tested. No measured case had a halogen, a precursor or a large ligand, or was on Mo or a silicide.", "In all 26 whole reactions that were checked against tabulated enthalpies (of metal halides, carbonyls and RuO₄), all four methods put the way from the gaseous precursor to the film too far uphill, by a mean 1.6 to 1.9 eV a molecule (47% to 57% of the mean size). Their spread doesn't show this error, and how it's shared among the steps is unknown.", "A random 162 steps were searched again on PET-MAD alone, about three times as hard and from another seed. In rev-vdW-DF2 its top was over 0.1 eV lower (about 14% of a typical barrier) in 24, and that much higher in 11. Only 10 of the lower ones were converged saddles that lead to the products, and those were at most 0.5 eV lower.", "As a test of the program alone, VASP made r²SCAN+rVV10 single points on the same structures for 1099 steps of smaller fragments without spin. Its barriers differed from our DFT code's by a mean 0.004 eV (0.6% of their mean size), and by at most 0.03."], "outcome": "The top is a saddle that was converged on DFT's forces, with a negative curvature along its mode. DFT relaxations from its two sides gave the structures before and after it. Those could stop at 0.05 eV/Å, so either may be a shelf and no true minimum.", "top_above_the_reactants_eV": {"rev-vdW-DF2": 0.41, "r²SCAN+rVV10": 0.49, "optB88-vdW": 0.41, "RPBE": 0.33, "range": "0.16 eV, 39% of their mean size (0.08 eV without RPBE)"}, "reaction_energy_eV": {"rev-vdW-DF2": -0.06, "r²SCAN+rVV10": -0.16, "optB88-vdW": -0.03, "RPBE": 0.16, "range": "0.32 eV, 312% of their mean size (0.13 eV without RPBE)", "signs": "differ, but only by RPBE's"}, "rates": {"about": "By transition-state theory, at kT/h over the highest in free energy of the top and the two sides, with no tunnelling, diffusion or count of equivalent paths. Where two fragments meet, a constant is per site, and is to be multiplied by both coverages. The adsorbate's atoms vibrate harmonically on a rigid slab, with imaginary modes and those under 50 cm⁻¹ raised to that, which understates the entropy of what is loosely bound.", "°C": [200, 300, 400], "forward": {"rev-vdW-DF2_zero_point_change_to_the_top_eV": -0.04, "rev-vdW-DF2_prefactor_over_the_top_at_300_°C_per_s": "1.8e+13", "log10_rate_constant_per_s": {"rev-vdW-DF2": [9.3, 10.0, 10.5], "r²SCAN+rVV10": [8.4, 9.3, 9.9], "optB88-vdW": [9.3, 10.0, 10.5], "RPBE": [10.1, 10.7, 11.1], "range": [1.7, 1.4, 1.2], "range_without_RPBE": [0.9, 0.7, 0.6]}}, "backward": {"rev-vdW-DF2_zero_point_change_to_the_top_eV": 0.01, "rev-vdW-DF2_prefactor_over_the_top_at_300_°C_per_s": "1.3e+13", "log10_rate_constant_per_s": {"rev-vdW-DF2": [8.0, 9.0, 9.6], "r²SCAN+rVV10": [6.2, 7.4, 8.3], "optB88-vdW": [8.4, 9.2, 9.8], "RPBE": [11.1, 11.5, 11.8], "range": [4.9, 4.1, 3.5], "range_without_RPBE": [2.2, 1.8, 1.5]}}}, "in_rev-vdW-DF2": {"apart": {"Al(N(CH3)2)*": "Al to 7 Mo; N to 1 Mo", "Al*": "Al to 7 Mo", "N(CH3)2*": "N to 2 Mo"}, "along_the_path": {"before": {"eV_against_the_top_on_the_structures_mesh": -0.4, "parting_Al1–N6_Å": 1.95, "bonded": "Al to 7 Mo; N to 1 Mo"}, "top": {"eV_against_the_top_on_the_structures_mesh": 0.0, "parting_Al1–N6_Å": 2.64, "bonded": "Al to 7 Mo; N to 1 Mo"}, "after": {"eV_against_the_top_on_the_structures_mesh": -0.09, "parting_Al1–N6_Å": 3.49, "bonded": "Al to 7 Mo; N to 1 Mo"}}, "at_the_top": {"bonds_to_the_slab_Å": {"Al1–Mo(s)": [2.64, 2.73, 2.77, 2.77, 3.05, 3.05, 3.05], "N6–Mo(s)": [2.03]}, "own_bonds_Å": {"C2–N6": 1.46, "N6–C7": 1.46}, "bader_charge_e": 0.07, "bader_charges_e": {"Al1": 0.57, "C2": 0.32, "N6": -1.15, "C7": 0.32}, "work_function_eV": {"clean": 4.27, "with_it": 3.96}, "d_band_centre_of_the_bonded_atoms_when_clean_eV": -0.17, "largest_move_of_a_slab_atom_Å": 0.19, "wavenumbers_cm-1": "126i 41 79 105 175 192 198 212 248 251 295 492 912 1020 1054 1098 1119 1210 1377 1396 1409 1420 1424 1438 2867 2870 2921 2926 2984 2988", "structure_Å": "Al1 0.00 0.00 1.02; C2 2.15 -1.65 3.04; H3 1.83 -2.50 2.42; H4 3.10 -1.91 3.52; H5 1.39 -1.48 3.83; N6 2.31 -0.46 2.21; C7 2.65 0.71 3.02; H8 2.72 1.61 2.39; H9 1.88 0.88 3.80; H10 3.62 0.56 3.53; Mo(s) 0.06 -0.01 -1.61; Mo(s) 1.69 1.88 -0.68; Mo(s) -2.48 0.49 -0.68; Mo(s) 0.86 -2.38 -0.68; Mo(s) -0.82 2.45 0.03; Mo(s) 2.56 -0.50 0.19; Mo(s) -1.67 -1.97 0.03"}}, "run_times": ["a search for a fragment's poses with the learned potential PET-MAD (94 atoms): 436 s on 16 vCPUs (Intel Xeon).", "a search for a step's saddles with the learned potential PET-MAD (94 atoms): 1,096 s on 16 vCPUs (AMD EPYC).", "rev-vdW-DF2 search for a saddle and its ends in our DFT code, with the learned potential PET-MAD choosing the steps (94 atoms): 716 s on 16 vCPUs (AMD EPYC).", "rev-vdW-DF2 relaxation of a slab in our DFT code (84 atoms): 71 s on 16 vCPUs (Intel Xeon).", "rev-vdW-DF2 single point on a slab in our DFT code, with a search for lower electronic states, 3 runs (84 to 94 atoms): 73 to 991 s each on 16 vCPUs (AMD EPYC, Intel Xeon).", "r²SCAN+rVV10 single point on a slab in our DFT code, with a search for lower electronic states, 2 runs (84 to 94 atoms): 220 to 255 s each on 16 vCPUs (AMD EPYC).", "optB88-vdW single point on a slab in our DFT code, with a search for lower electronic states, 2 runs (84 to 94 atoms): 70 to 92 s each on 16 vCPUs (AMD EPYC).", "RPBE single point on a slab in our DFT code, with a search for lower electronic states, 2 runs (84 to 94 atoms): 80 to 164 s each on 16 vCPUs (AMD EPYC, Intel Xeon).", "searches for saddles and their ends with a learned potential, and not DFT (94 atoms): 20 s on one shared H100.", "rev-vdW-DF2 force constants of an adsorbate by finite differences in our DFT code, 2 runs (94 atoms): 676 to 1,114 s each on 16 vCPUs (AMD EPYC, Intel Xeon)."]}